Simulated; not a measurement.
{"subject": "A step of wet etching: the Si–Si bond of SiH(OH)₂–SiH₃, attacked in water by H₂SO₅, as an oxidant, with 3 further water molecules", "context": "The cluster is a free molecule that stands for one site of silicon, with no lattice to hold it. The etchant is met in sulfuric acid with H₂O₂. Clusters and etchants are crossed systematically, so this needn't be a workable etch, and one step's rate isn't a film's etch rate.", "cluster_smiles": "O[SiH:1](O)[SiH3:2]", "etchant_smiles": "[OH:3][O:4]S(O)(=O)=O", "numbered_atoms": "1 is the centre, 2 leaves it, and 3 or an atom like it attacks, and parts from 4. Protons on N, O, S and halogens are free to move, so the names are of the starting forms.", "total_charge": 0, "method": {"search": "A learned potential (OrbMol-v2), with a correction for the solvent that we fitted to DFT, searched at random for the complexes, intermediates and saddles, with protons passing directly or by way of the other molecules. It kept only paths on which the named etchant breaks the named bond, though a water may bind the centre too, and which leave the cluster's other bonds whole. So an attack by another of the molecules, on another bond or on a capping group may be faster. Most of that search ran on a quicker network that we taught to copy the potential, which then refined the lowest. All structures are closed shells, so no path by way of radicals, or of the solid's own electrons and holes, was searched.", "structures_and_vibrations": "B3LYP-D4 in PySCF, in a C-PCM continuum of water with SMD's radii (but at least 2 Å for metals), then converged the lowest candidates, followed each saddle downhill to both its ends by relaxations in short steps, and gave the vibrations, by differences of its forces. Its basis is def2-SVP on H to F, and def2-TZVP on heavier atoms without the main groups' f functions, with diffuse functions on N, chalcogens and halogens. Every structure, vibration and energy here is from DFT or beyond. ", "energies": "Final energies are single points by PySCF, in the def2-TZVPD basis with density fitting, in SMD's continuum of water at 25 °C, with SMD18's radii for Br and I and at least 2 Å for each metal. Elements past Kr have def2's scalar-relativistic core potentials, and there is no other relativity, no spin–orbit coupling and no counterpoise correction. The second continuum is C-PCM, with 1.2 times the van der Waals radii (1.32 Å for H, and at least 2.4 Å for metals) and no surface tensions. The values in a vacuum are on the same structures. There most ions with two or more negative charges don't bind their last electrons, which only the basis holds in. CCSD(T) is a composite estimate of its basis limit in a vacuum, with ωB97M-V's solvation energy added: Hartree–Fock in quadruple zeta, MP2's correlation extrapolated from triple and quadruple zeta (both by PySCF), and Psi4's DLPNO-CCSD(T) less its local MP2 in triple zeta, with its normal cut-offs, but for a tight one on pairs and looser ones on triples. The bases are jun-cc-pV(n+d)Z for H, B to F and Al to Cl, cc-pwCVnZ for the d block, and aug-cc-pwCVnZ less its highest diffuse shell for the heavier p block, with core potentials from Cu on. The d block's outer cores and the heavier p block's d shells are correlated, and other cores are frozen. On 14 small reactions of ours, the local approximation was 0.014 eV (0.6% of their mean size) from canonical CCSD(T) on average, and at most 0.04 eV (3%), and bound every complex a little too weakly.", "charges_and_bond_orders": "Charges, Wiberg's bond orders (both in intrinsic atomic orbitals) and frontier levels are ωB97M-V's in SMD. Atoms are numbered by their lines in that point's own structure, and angles are in degrees.", "free_energies": "A free energy adds to each method's energy the zero-point and thermal terms of a rigid rotor and harmonic oscillator, with Grimme's free-rotor entropy for soft modes, at 1 mol/L. Each state is the lowest arrangement that was found for it, with no symmetry number or entropy of conformers, so values are for one bond. Changes of conformer and of hydrogen bonds, the moves of protons away from an intermediate's centre or within the reactants' and products' complexes, and a metal's uptake of water are all taken to be fast.", "barriers_and_rates": "The barrier is the largest rise in free energy along the path, from the separate reactants, their complex, or any intermediate that is reached before that rise's top. B3LYP-D4, with estimated thermal terms, judges which minima off the path are so reached. But where such a minimum seemed deep enough to raise the barrier, and its way in lay within about 30 kJ/mol of that top, ωB97M-V at 25 °C settles it for all methods. Every method's barrier is along the path that is lowest by ωB97M-V, which needn't be its own lowest. Rates are Eyring's, with no tunnelling or recrossing. The continuum is that of pure water at 25 °C at every temperature, which is a rough stand-in for a hot or concentrated bath, and its own entropy is counted in the energy. Bringing molecules together costs a gas's entropy here, so a barrier from the separate reactants probably grows too fast with temperature, by roughly 15 kJ/mol in 100 K, and these rates give no reliable activation energy."}, "known_errors": "These calculations missed their check against measurements, in every method. On 31 measured rates of molecules in water, ωB97M-V's barriers are 13 kJ/mol (17%) off on average, which is over a hundredfold in rate. It orders 49 of 53 clearly different pairs of molecules' rates rightly, but its differences are about as far off as the measured ones are large. Against 19 etch rates of Si, Ge and their compounds, each taken as one site's barrier, it's 27 kJ/mol (30%) off, and orders only 16 of 21 clear pairs rightly, so it doesn't predict selectivities. Its 22 activation energies are 30 kJ/mol (51%) too low on average. No molecule tested an oxidation, fluoride's attack on Si, or any bond of Si or Ge but Si–O, and nothing tested HfO₂, ZrO₂, a low-k film or any III–V compound but AlN. For Si–Si and Si–H bonds, ωB97M-V's barriers are 4 kJ/mol (5%) off on average against five etch rates of silicon, in baths with no oxidant. In our oxidations by peroxides, ωB97M-V is on average 14 kJ/mol (about 12% of the barrier) above CCSD(T) at 100 highest saddles whose O–O is over 1.7 Å, by up to 49, but on average level with it at 292 shorter ones. So a barrier with a long O–O is probably too high, and its choice between two mechanisms with unlike O–O lengths is unreliable. The products' complex is the lowest oxidised form that was found, which may lie further steps beyond the last saddle. In our own tests, three new searches in place of the one, with an earlier and less thorough way of following them up, moved 102 barriers by 4 kJ/mol (6%) on average, 13 of them by over 10, and by at most 26. Converging and vibrating the structures again in a triple-zeta basis on every atom moved 21 smaller cases' barriers by 1.2 kJ/mol (1.4%) on average, and by at most 4. The forces leave out the grid's response. Adding it, on a finer grid, moved 34 structures' free energies by 0.3 kJ/mol on average (0.4% of a typical barrier), and by at most 3.", "separate_reactants": {"about": "The zero of every level is the cluster alone at 1 mol/L, and the etchant together with its waters at 1 mol/L, each in the continuum. That leaves out the coming together of HSO₅⁻ and H₃O⁺ from a dilute bath, whose free energy is +20 kJ/mol by ωB97M-V at 1 mol/L, from three waters round each.", "cluster": {"centre": "Si2", "centre's_charge": 1.24, "centre's_neighbours": [{"atoms": "Si2–Si4", "group": "SiH₃, which leaves", "length_ang": 2.342, "bond_order": 0.96, "charge": 0.35}, {"atoms": "Si2–O1", "group": "OH", "length_ang": 1.658, "bond_order": 0.75, "charge": -0.92, "hydrogen_bonds_accepted": 0, "angle_from_the_leaving_atom": 106}, {"atoms": "Si2–O3", "group": "OH", "length_ang": 1.658, "bond_order": 0.75, "charge": -0.92, "hydrogen_bonds_accepted": 0, "angle_from_the_leaving_atom": 106}, {"atoms": "Si2–H6", "group": "H", "length_ang": 1.486, "bond_order": 0.87, "charge": -0.21, "angle_from_the_leaving_atom": 115}], "highest_filled_eV": -10.141, "lowest_empty_eV": 0.832}, "etchant_with_its_waters": {"molecules": "HSO₅⁻ + H₃O⁺ + 2 H₂O", "highest_filled_eV": -10.793}}, "mechanism": "oxidation in one step", "lowest_path_found": [{"point": "the reactants' complex", "molecules": "HSO₅⁻ + Si₂H₆O₂ + H₃O⁺ + 2 H₂O", "free_energy_at_25_C_kJ_per_mol": {"ωB97M-V": 16.7, "PBE0-D3(BJ)": 10.7, "r²SCAN-D4": 9.3, "LC-ωPBE-D3(BJ)": 16.4, "ωB97M-V in C-PCM": 18.8}, "energy_without_thermal_terms_by_ωB97M-V_kJ_per_mol": -41.9, "centre": "Si2", "centre's_charge": 1.21, "centre's_neighbours": [{"atoms": "Si2–Si4", "group": "SiH₃, which leaves", "length_ang": 2.353, "bond_order": 0.94, "charge": 0.33}, {"atoms": "Si2–O1", "group": "OH", "length_ang": 1.68, "bond_order": 0.71, "charge": -0.86, "hydrogen_bonds_accepted": 1, "angle_from_the_leaving_atom": 110}, {"atoms": "Si2–O3", "group": "OH", "length_ang": 1.652, "bond_order": 0.77, "charge": -0.89, "hydrogen_bonds_accepted": 1, "angle_from_the_leaving_atom": 111}, {"atoms": "Si2–H15", "group": "H", "length_ang": 1.477, "bond_order": 0.9, "charge": -0.17, "angle_from_the_leaving_atom": 115}], "imaginary_modes_counted_as_real_per_cm": ["61i"]}, {"point": "saddle 1", "what": "Between the two ends of its descents, Si2–O5 forms, Si4–O5 forms, Si2–Si4 breaks, O5–O6 breaks, H20 moves from O5 to O13, H22 moves from O11 to O8 and H27 moves from O13 to O12.", "unstable_mode_per_cm": "486i", "that_mode_mostly_changes": ["O5–H20", "O13–H20"], "free_energy_at_25_C_kJ_per_mol": {"ωB97M-V": 80.8, "PBE0-D3(BJ)": 74.5, "r²SCAN-D4": 60.3, "LC-ωPBE-D3(BJ)": 82.0, "ωB97M-V in C-PCM": 79.6}, "energy_without_thermal_terms_by_ωB97M-V_kJ_per_mol": 29.6, "centre": "Si2", "centre's_charge": 1.22, "centre's_neighbours": [{"atoms": "Si2–Si4", "group": "SiH₃, which leaves", "length_ang": 2.36, "bond_order": 0.9, "charge": 0.31}, {"atoms": "Si2–O1", "group": "OH", "length_ang": 1.676, "bond_order": 0.72, "charge": -0.91, "hydrogen_bonds_accepted": 0, "angle_from_the_leaving_atom": 122}, {"atoms": "Si2–O3", "group": "OH", "length_ang": 1.705, "bond_order": 0.65, "charge": -0.82, "hydrogen_bonds_accepted": 1, "angle_from_the_leaving_atom": 118}, {"atoms": "Si2–O5", "group": "O(O)", "length_ang": 2.068, "bond_order": 0.28, "charge": -0.46, "hydrogen_bonds_accepted": 1, "angle_from_the_leaving_atom": 82}, {"atoms": "Si2–H15", "group": "H", "length_ang": 1.516, "bond_order": 0.81, "charge": -0.25, "angle_from_the_leaving_atom": 96}], "other_changing_bonds": [{"atoms": "Si4–O5", "length_ang": 2.907, "bond_order": 0.04}, {"atoms": "O5–O6", "length_ang": 1.465, "bond_order": 0.94}, {"atoms": "O5–H20", "length_ang": 1.257, "bond_order": 0.38}, {"atoms": "O8–H22", "length_ang": 1.545, "bond_order": 0.17}, {"atoms": "O13–H20", "length_ang": 1.172, "bond_order": 0.46}]}, {"point": "the products' complex", "molecules": "Si₂H₆O₃ + HSO₄⁻ + H₃O⁺ + 2 H₂O", "free_energy_at_25_C_kJ_per_mol": {"ωB97M-V": -542.0, "PBE0-D3(BJ)": -523.7, "r²SCAN-D4": -530.5, "LC-ωPBE-D3(BJ)": -536.3, "ωB97M-V in C-PCM": -547.8}, "energy_without_thermal_terms_by_ωB97M-V_kJ_per_mol": -608.0, "centre": "Si2", "centre's_charge": 1.71, "centre's_neighbours": [{"atoms": "Si2–Si4", "group": "SiH₃(O), which leaves", "length_ang": 3.185, "bond_order": 0, "charge": 1.04}, {"atoms": "Si2–O1", "group": "OH", "length_ang": 1.637, "bond_order": 0.74, "charge": -0.89, "hydrogen_bonds_accepted": 1}, {"atoms": "Si2–O3", "group": "OH", "length_ang": 1.658, "bond_order": 0.7, "charge": -0.87, "hydrogen_bonds_accepted": 1}, {"atoms": "Si2–O5", "group": "O(Si)", "length_ang": 1.615, "bond_order": 0.76, "charge": -1.01, "hydrogen_bonds_accepted": 0}, {"atoms": "Si2–H15", "group": "H", "length_ang": 1.468, "bond_order": 0.85, "charge": -0.2}]}], "barrier": {"at_25_C_kJ_per_mol": {"ωB97M-V": 80.8, "PBE0-D3(BJ)": 74.5, "r²SCAN-D4": 60.3, "LC-ωPBE-D3(BJ)": 82.0, "ωB97M-V in C-PCM": 79.6}, "range_over_the_methods_kJ_per_mol": 21.7, "that_range_as_percent_of_ωB97M-V's_barrier": 27, "by_ωB97M-V_it_runs": "from the separate reactants to saddle 1", "its_parts_by_ωB97M-V_kJ_per_mol": {"energy_in_a_vacuum": -23.3, "the_continuum": 53.0, "zero_point_energy": -2.6, "thermal_enthalpy": -1.8, "minus_T_times_entropy": 55.5}, "the_same_rise_by_the_structures'_B3LYP-D4_kJ_per_mol": 76.9}, "rates": [{"celsius": 25, "barrier_by_ωB97M-V_kJ_per_mol": 80.8, "log10_of_the_rate_per_second_with_1_mol_per_L_of_etchant_with_its_parts_together": {"ωB97M-V": -1.4, "PBE0-D3(BJ)": -0.3, "r²SCAN-D4": 2.2, "LC-ωPBE-D3(BJ)": -1.6, "ωB97M-V in C-PCM": -1.1}}, {"celsius": 80, "barrier_by_ωB97M-V_kJ_per_mol": 91.6, "log10_of_the_rate_per_second_with_1_mol_per_L_of_etchant_with_its_parts_together": {"ωB97M-V": -0.7, "PBE0-D3(BJ)": 0.3, "r²SCAN-D4": 2.3, "LC-ωPBE-D3(BJ)": -0.9, "ωB97M-V in C-PCM": -0.5}}, {"celsius": 130, "barrier_by_ωB97M-V_kJ_per_mol": 101.5, "log10_of_the_rate_per_second_with_1_mol_per_L_of_etchant_with_its_parts_together": {"ωB97M-V": -0.2, "PBE0-D3(BJ)": 0.6, "r²SCAN-D4": 2.4, "LC-ωPBE-D3(BJ)": -0.4, "ωB97M-V in C-PCM": -0.1}}], "another_path": {"mechanism": "oxidation in several steps", "points": ["the reactants' complex", {"point": "saddle 2", "what": "Between the two ends of its descents, Si2–O5 forms and H20 moves from O5 to O13.", "unstable_mode_per_cm": "351i", "that_mode_mostly_changes": ["O5–H20", "O13–H20"], "free_energy_at_25_C_kJ_per_mol": {"ωB97M-V": 50.6, "PBE0-D3(BJ)": 49.0, "r²SCAN-D4": 41.6, "LC-ωPBE-D3(BJ)": 49.1, "ωB97M-V in C-PCM": 51.2}, "energy_without_thermal_terms_by_ωB97M-V_kJ_per_mol": 10.6, "centre": "Si2", "centre's_charge": 1.2, "centre's_neighbours": [{"atoms": "Si2–Si4", "group": "SiH₃, which leaves", "length_ang": 2.359, "bond_order": 0.91, "charge": 0.31}, {"atoms": "Si2–O1", "group": "OH₂", "length_ang": 1.88, "bond_order": 0.41, "charge": -0.72, "hydrogen_bonds_accepted": 0, "angle_from_the_leaving_atom": 92}, {"atoms": "Si2–O3", "group": "OH", "length_ang": 1.658, "bond_order": 0.75, "charge": -0.92, "hydrogen_bonds_accepted": 0, "angle_from_the_leaving_atom": 119}, {"atoms": "Si2–O5", "group": "O(O)", "length_ang": 1.93, "bond_order": 0.39, "charge": -0.44, "hydrogen_bonds_accepted": 1, "angle_from_the_leaving_atom": 88}, {"atoms": "Si2–H15", "group": "H", "length_ang": 1.475, "bond_order": 0.86, "charge": -0.2, "angle_from_the_leaving_atom": 122}], "other_changing_bonds": [{"atoms": "O5–H20", "length_ang": 1.245, "bond_order": 0.38}, {"atoms": "O13–H20", "length_ang": 1.172, "bond_order": 0.45}], "other_imaginary_modes_counted_as_real_per_cm": ["8i"]}, {"point": "intermediate 1", "what": "an adduct", "molecules": "Si₂H₇SO₇⁻ + H₃O⁺ + 2 H₂O", "free_energy_at_25_C_kJ_per_mol": {"ωB97M-V": 38.0, "PBE0-D3(BJ)": 38.2, "r²SCAN-D4": 35.2, "LC-ωPBE-D3(BJ)": 39.6, "ωB97M-V in C-PCM": 38.9}, "energy_without_thermal_terms_by_ωB97M-V_kJ_per_mol": -25.0, "centre": "Si2", "centre's_charge": 1.18, "centre's_neighbours": [{"atoms": "Si2–Si4", "group": "SiH₃, which leaves", "length_ang": 2.353, "bond_order": 0.94, "charge": 0.33}, {"atoms": "Si2–O1", "group": "OH₂", "length_ang": 2.173, "bond_order": 0.26, "charge": -0.72, "hydrogen_bonds_accepted": 0, "angle_from_the_leaving_atom": 86}, {"atoms": "Si2–O3", "group": "OH", "length_ang": 1.687, "bond_order": 0.69, "charge": -0.86, "hydrogen_bonds_accepted": 1, "angle_from_the_leaving_atom": 118}, {"atoms": "Si2–O5", "group": "O(O)", "length_ang": 1.774, "bond_order": 0.56, "charge": -0.54, "hydrogen_bonds_accepted": 0, "angle_from_the_leaving_atom": 98}, {"atoms": "Si2–H15", "group": "H", "length_ang": 1.475, "bond_order": 0.87, "charge": -0.17, "angle_from_the_leaving_atom": 123}]}, {"point": "saddle 3", "what": "Between the two ends of its descents, Si2–O6 forms, Si4–O5 forms, Si2–Si4 breaks and O5–O6 breaks.", "unstable_mode_per_cm": "482i", "that_mode_mostly_changes": ["O5–O6", "Si4–O5"], "free_energy_at_25_C_kJ_per_mol": {"ωB97M-V": 81.5, "PBE0-D3(BJ)": 65.2, "r²SCAN-D4": 36.9, "LC-ωPBE-D3(BJ)": 99.3, "ωB97M-V in C-PCM": 94.7}, "energy_without_thermal_terms_by_ωB97M-V_kJ_per_mol": 17.6, "centre": "Si2", "centre's_charge": 1.29, "centre's_neighbours": [{"atoms": "Si2–Si4", "group": "SiH₃(O), which leaves", "length_ang": 2.446, "bond_order": 0.7, "charge": 0.39}, {"atoms": "Si2–O1", "group": "OH₂", "length_ang": 1.957, "bond_order": 0.36, "charge": -0.69, "hydrogen_bonds_accepted": 0, "angle_from_the_leaving_atom": 92}, {"atoms": "Si2–O3", "group": "OH", "length_ang": 1.674, "bond_order": 0.7, "charge": -0.87, "hydrogen_bonds_accepted": 1, "angle_from_the_leaving_atom": 123}, {"atoms": "Si2–O5", "group": "O(O)(Si)", "length_ang": 1.711, "bond_order": 0.66, "charge": -0.57, "hydrogen_bonds_accepted": 0, "angle_from_the_leaving_atom": 69}, {"atoms": "Si2–O6", "group": "O(O)(S)", "length_ang": 2.878, "bond_order": 0.06, "charge": -0.63, "hydrogen_bonds_accepted": 0, "angle_from_the_leaving_atom": 100}, {"atoms": "Si2–H15", "group": "H", "length_ang": 1.473, "bond_order": 0.87, "charge": -0.19, "angle_from_the_leaving_atom": 123}], "other_changing_bonds": [{"atoms": "Si4–O5", "length_ang": 2.435, "bond_order": 0.19}, {"atoms": "O5–O6", "length_ang": 1.667, "bond_order": 0.7}]}, "the products' complex"], "barrier_at_25_C_kJ_per_mol": {"ωB97M-V": 81.5, "PBE0-D3(BJ)": 65.2, "r²SCAN-D4": 41.6, "LC-ωPBE-D3(BJ)": 99.3, "ωB97M-V in C-PCM": 94.7}}, "net_reaction": {"about": "That bond's reaction with the neutral reagent, between separate molecules in the continuum with no explicit water, each at 1 mol/L but for water, which is pure. The path's own products may differ from these, as by taking up water. Against eight measured equilibria, ωB97M-V's net reactions are 28 kJ/mol (109%) too favourable for the four in which HF replaces a borate's OH, and 6 (47%) off on average for the rest.", "smiles": "O=S(=O)(O)OO + O[SiH](O)[SiH3] >> O=S(=O)(O)O + O[SiH](O)O[SiH3]", "free_energy_at_25_C_kJ_per_mol": {"ωB97M-V": -571.4, "PBE0-D3(BJ)": -545.3, "r²SCAN-D4": -553.9, "LC-ωPBE-D3(BJ)": -562.6, "CCSD(T)": -579.2, "ωB97M-V in C-PCM": -572.7}, "energy_without_thermal_terms_by_ωB97M-V_kJ_per_mol": -579.2}, "other_saddles_or_held_points": {"about": "These are the structures' own B3LYP-D4 energies, with no thermal terms, above the reactants' complex. None is on the paths above.", "list": [{"between": ["an adduct", "a side reaction's product"], "is_a_saddle": true, "energy_kJ_per_mol": 42.9, "changing_bonds_ang": ["O–Si 2.30", "O–H 1.15", "O–H 1.27"]}, {"between": ["the products' complex", "an adduct"], "is_a_saddle": true, "energy_kJ_per_mol": 58.3, "changing_bonds_ang": ["Si–Si 2.45", "O–H 1.02", "Si–O 2.42", "O–O 1.68", "O–H 1.52"]}, {"between": ["intermediate 1", "an adduct"], "is_a_saddle": true, "energy_kJ_per_mol": 97.4, "changing_bonds_ang": ["O–H 2.68"]}]}, "starts_in_the_search": 8012, "series": ["Si–SiH₃, with H or OH on the centre, in which what changes is the number of OH groups on the centre", "SiH(OH)₂–SiH₃ with each etchant"], "structures_ang": {"the separate cluster": ["O -0.580 -1.739 -0.447", "Si -0.658 -0.163 0.062", "O -0.784 -0.036 1.710", "Si 1.394 0.815 -0.506", "H -1.400 -2.255 -0.507", "H -1.851 0.473 -0.554", "H -1.647 -0.178 2.130", "H 1.439 2.221 -0.027", "H 2.509 0.057 0.121", "H 1.578 0.806 -1.981"], "the reactants' complex": ["O -1.588 -0.953 -1.058", "Si -0.605 -0.366 -2.288", "O 0.980 -0.335 -1.824", "Si -1.331 1.773 -2.949", "O -0.624 1.116 1.021", "O 0.281 2.073 1.594", "S 1.846 1.717 1.154", "O 2.127 0.406 1.721", "O 1.860 1.729 -0.304", "O 2.525 2.825 1.783", "O 1.852 -1.959 0.280", "O -0.521 -2.450 0.878", "O -0.885 -0.825 2.910", "H -2.036 -0.298 -0.497", "H -0.674 -1.407 -3.334", "H -1.710 -0.868 3.421", "H -0.481 2.263 -4.065", "H -1.224 2.718 -1.808", "H -2.745 1.723 -3.405", "H -0.732 0.455 1.757", "H 1.299 0.433 -1.288", "H 0.512 -2.305 0.661", "H 1.689 -1.560 -0.604", "H -0.704 -1.907 1.708", "H -0.998 -1.974 0.133", "H -0.167 -0.852 3.564", "H 2.051 -1.174 0.841"], "saddle 1": ["O -1.244 0.530 -1.995", "Si -1.089 -0.999 -1.326", "O -2.070 -1.345 0.025", "Si 0.865 -2.289 -1.623", "O 0.116 -0.032 0.049", "O -0.543 1.010 0.840", "S 0.231 1.232 2.277", "O 0.196 -0.060 2.969", "O 1.591 1.642 1.976", "O -0.618 2.250 2.851", "O -1.334 -2.004 2.308", "O 2.366 3.303 -0.083", "O 1.476 1.299 -1.456", "H -1.824 0.558 -2.771", "H -1.938 -1.758 -2.327", "H -2.892 -1.808 -0.203", "H 2.101 -1.892 -0.899", "H 1.173 -2.318 -3.081", "H 0.520 -3.681 -1.215", "H 0.866 0.659 -0.686", "H -2.109 -2.059 2.897", "H -0.746 -1.237 2.631", "H -1.666 -1.735 1.339", "H 2.100 2.906 0.776", "H 1.838 4.112 -0.168", "H 0.810 1.580 -2.110", "H 1.824 2.138 -0.994"], "the products' complex": ["O 0.103 0.087 -1.505", "Si -0.476 1.597 -1.250", "O 0.437 2.211 -0.009", "Si -3.273 1.234 0.230", "O -2.029 1.445 -0.835", "O -1.008 -1.030 1.619", "S -0.907 -2.311 0.895", "O -1.246 -1.990 -0.625", "O 0.457 -2.841 0.924", "O -1.924 -3.267 1.280", "O 2.732 -0.323 -1.710", "O 2.656 -1.117 0.944", "O 1.054 0.530 1.935", "H 1.082 -0.065 -1.629", "H -0.364 2.463 -2.430", "H 0.364 3.149 0.232", "H -4.362 2.156 -0.170", "H -3.753 -0.162 0.159", "H -2.823 1.560 1.602", "H 1.819 -0.087 1.537", "H -0.692 -1.223 -0.972", "H 3.014 -0.981 -2.367", "H 3.246 0.477 -1.912", "H 2.791 -0.852 0.003", "H 1.991 -1.842 0.901", "H 0.878 1.246 1.252", "H 0.233 -0.065 1.902"], "saddle 2": ["O -2.149 0.314 0.821", "Si -0.521 -0.269 0.084", "O -1.151 0.027 -1.421", "Si 0.690 1.432 1.180", "O 1.157 -0.881 -0.645", "O 1.032 -2.090 -1.440", "S 1.527 -1.764 -3.008", "O 0.657 -0.690 -3.464", "O 1.286 -3.059 -3.603", "O 2.924 -1.376 -2.895", "O -3.057 2.667 0.139", "O -2.456 0.028 3.402", "O 3.514 -0.978 -0.177", "H -2.514 1.218 0.550", "H -0.735 -1.594 0.696", "H -2.307 3.281 0.075", "H 0.073 2.736 0.816", "H 0.551 1.258 2.652", "H 2.136 1.488 0.850", "H 2.348 -0.909 -0.282", "H -0.553 -0.121 -2.182", "H -3.450 2.665 -0.749", "H -1.621 0.229 3.855", "H -2.280 0.194 1.816", "H -2.664 -0.885 3.659", "H 3.759 -1.750 0.366", "H 3.803 -1.171 -1.096"], "intermediate 1": ["O -1.847 1.354 1.613", "Si -0.055 0.146 1.839", "O 0.606 1.265 0.763", "Si -1.347 -1.609 0.950", "O 1.427 -0.770 2.168", "O 1.740 -1.481 0.934", "S 3.195 -0.991 0.303", "O 3.151 0.466 0.286", "O 3.076 -1.614 -1.008", "O 4.226 -1.539 1.154", "O -0.224 1.292 -1.655", "O -2.768 1.223 -1.008", "O 0.881 -0.801 -2.611", "H -1.715 2.282 1.872", "H -0.161 0.584 3.243", "H 0.116 1.339 -0.688", "H -2.768 -1.503 1.374", "H -1.314 -1.579 -0.535", "H -0.821 -2.919 1.411", "H -3.299 0.435 -1.212", "H 1.576 1.141 0.629", "H 0.188 0.437 -2.066", "H -1.223 1.198 -1.567", "H -2.236 1.387 0.703", "H -3.293 1.977 -1.323", "H 1.656 -1.075 -2.070", "H 1.233 -0.646 -3.502"], "saddle 3": ["O -0.810 -1.110 2.165", "Si 0.088 -1.555 0.484", "O 1.215 -0.387 0.897", "Si -1.923 -1.044 -0.811", "O 0.389 -1.708 -1.193", "O 1.952 -2.064 -1.649", "S 2.542 -0.774 -2.381", "O 2.506 0.315 -1.379", "O 1.708 -0.475 -3.532", "O 3.896 -1.202 -2.699", "O -1.890 1.326 2.292", "O 0.603 2.323 -1.241", "O 0.427 2.050 1.262", "H -1.251 -0.211 2.268", "H 0.373 -2.892 1.030", "H 1.801 -0.147 0.135", "H -3.058 -0.996 0.157", "H -2.285 -2.014 -1.870", "H -1.772 0.311 -1.399", "H 1.261 1.606 -1.415", "H 0.794 1.103 1.284", "H -2.100 1.668 3.177", "H -2.709 1.411 1.775", "H -1.445 -1.775 2.486", "H -0.212 2.033 -1.680", "H -0.513 1.954 1.601", "H 0.413 2.255 0.236"]}, "run_times": ["search by a learned potential (OrbMol-v2) plus a model of solvation (27 atoms): 1,032 s on 32 vCPUs (AMD EPYC).", "convergence of saddles, with the descents to their ends, by B3LYP-D4 in C-PCM water, in PySCF, 10 runs (27 atoms): 100 to 2,450 s each on 16 vCPUs (AMD EPYC, Intel Xeon).", "relaxation of the lowest candidates by B3LYP-D4 in C-PCM water, in PySCF, 6 runs (27 atoms): 75 to 772 s each on 16 vCPUs (AMD EPYC, Intel Xeon).", "vibrations by B3LYP-D4 in C-PCM water, in PySCF, 6 runs (27 atoms): 693 to 1,028 s each on 32 vCPUs (AMD EPYC, Intel Xeon).", "def2-TZVPD single points in PySCF, in four functionals in SMD water, and in ωB97M-V also in C-PCM and a vacuum, 10 runs (27 atoms): 706 to 1,101 s each on 8 vCPUs (AMD EPYC, Intel Xeon).", "search by a learned potential (OrbMol-v2) plus a model of solvation, 3 runs (7 to 10 atoms): 141 to 215 s each on 4 vCPUs (AMD EPYC).", "relaxation of the lowest candidates by B3LYP-D4 in C-PCM water, in PySCF, 4 runs (7 to 11 atoms): 51 to 135 s each on 4 vCPUs (AMD EPYC).", "vibrations by B3LYP-D4 in C-PCM water, in PySCF, 4 runs (7 to 11 atoms): 86 to 151 s each on 4 vCPUs (AMD EPYC).", "search by a learned potential (OrbMol-v2) plus a model of solvation, 2 runs (11 to 17 atoms): 52 to 750 s each on 16 vCPUs (AMD EPYC).", "relaxation of the lowest candidates by B3LYP-D4 in C-PCM water, in PySCF (17 atoms): 199 s on 8 vCPUs (AMD EPYC).", "vibrations by B3LYP-D4 in C-PCM water, in PySCF (17 atoms): 281 s on 16 vCPUs (AMD EPYC).", "def2-TZVPD single points in PySCF, in four functionals in SMD water, and in ωB97M-V also in C-PCM and a vacuum, 5 runs (7 to 17 atoms): 77 to 347 s each on 4 vCPUs (AMD EPYC)."]}